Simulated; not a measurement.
{"formula": "TaTl3Po4", "space_group": "I-43m", "property": "spin–orbit splittings at the band edges", "method": {"name": "r²SCAN with spin–orbit coupling", "program": "dft", "known_error": "In our tests on 11 semiconductors with no atom heavier than tellurium, r²SCAN's split-off energies were typically 5% under the measured ones (in Carrier and Wei, arXiv:cond-mat/0403409), while its gaps are usually too narrow, and its spin splittings have had only one test against measurement (Sakano et al., arXiv:1205.3005)."}, "notes": ["The bands, and so the gap, were made self-consistent with spin–orbit coupling, with no atom moved.", "Coordinates of k are in the reciprocal axes of the conventional cell.", "The remaining notes are on the crystal's structure and ground state.", "One compound that might be among its lowest competing phases, Ta₂₁Po₁₃ (structure by analogy, space group P6mm, with 136 atoms in its primitive cell), went uncalculated, so the energy above the hull may be too low.", "Nearly all the compounds of Po from which the hull is built are copies of like elements' compounds, so a missing competing phase is likelier than usual.", "The ground state's two gaps alone don't show whether spin–orbit coupling has inverted the bands.", "Without spin–orbit coupling, the gap in r²SCAN+rVV10 of a compound of Pb, Bi or Po can be far wider than the real one, as it is in PbTe and Bi₂Te₃.", "With spin–orbit coupling a gap in r²SCAN+rVV10 is usually too narrow, unless the bands are inverted, so it needn't be nearer the real one than the gap without."], "caution": "Some of these results are doubtful; see the notes after them.", "values": {"r²SCAN_gap_without_the_coupling_eV": 1.37, "r²SCAN_gap_with_the_coupling_eV": 0.77, "valence_top_at": "near k = (0.99, 0.01, 0.01)", "conduction_bottom_at": "near k = (0.45, 0.45, 0)", "valence_spin_splitting_meV": 5, "conduction_spin_splitting_meV": 170, "conduction_spin_splitting_coefficient_α_eV_Å": 1.8}, "structure": {"cell": {"a": 8.407}, "sites": [["Ta", "2a", 0, 0, 0], ["Tl", "6b", 0, 0.5, 0.5], ["Po", "8c", 0.185, 0.185, 0.185]], "relaxed_in": "r²SCAN+rVV10", "starting_structure": "a guess, made by putting other elements into another crystal's structure, with its cell estimated from like compounds, by learned potentials and a fit to DFT's volumes"}, "ground_state": {"method": "r²SCAN+rVV10", "program": "dft", "energy_above_hull_meV_per_atom": 41, "magnetic_order": "none"}, "notes_on_the_results": {"notes": ["In so narrow a gap the coupling may have inverted the bands, which this calculation doesn't check.", "Without the coupling, the valence edge at H is a threefold level. With it, the second pair of levels there lies under 1 meV lower than the first, and the third 914 meV lower. The closest fit to one threefold level has a split-off energy of 914 meV. That doesn't count as a value, since without the coupling another level lies 595 meV lower, and the coupling here may be strong enough to mingle the two.", "Without the coupling, the conduction edge at N has three levels within 303 meV. With it, the second pair of levels there lies 235 meV higher than the first, and the third 373 meV higher. The closest fit to one threefold level has a split-off energy of 195 meV. That doesn't count as a value, since levels so far apart may be unrelated, and fit by chance.", "Spins at the valence edge: the band's two branches lie 4.9 meV apart. The edge lies 0.013 Å⁻¹ from H, where time reversal makes them meet, and 3.3 meV higher than the band there. At H the level is fourfold, or nearly, so no one linear coefficient describes it. In the directions that were tried, a step of 0.004 Å⁻¹ parts the two levels nearest the gap as an α of up to 0.14 eV Å would, which doesn't count.", "Spins at the conduction edge: the band's two branches lie 168 meV apart. The edge lies 0.058 Å⁻¹ from N, where time reversal makes them meet, and 56 meV lower than the band there. Near N they part by 2αk, with a linear coefficient α of 1.76 eV Å along [1 1 0] and next to nothing across it. The spins keep mostly to one axis, along [1 −1 0]. Their component along it makes up 100% of their squared length, with each direction of k weighted by its splitting squared. The points that are equivalent to it, or nearly, have other axes, and over them all the share is 33%. Rashba's pattern makes up 46% of the spins' squared length, with the same weights."]}, "run_times": {"this_property": ["r²SCAN single point, 2 runs (8 atoms): 7 s (32 k-points) and 11 s (5×5×5 k-mesh) on 4 vCPUs (Intel Xeon).", "r²SCAN single point with band energies, 2 runs (8 atoms, 32 k-points): 10 s (bands at 7 k-points) and 19 s (bands at 21 k-points) on 4 vCPUs (Intel Xeon).", "r²SCAN+SOC single point with band energies (8 atoms, 32 k-points, with a search for the band edges over many further k-points): 3.9 min on 16 vCPUs (Intel Xeon).", "Together these used 66 vCPU-minutes."]}}